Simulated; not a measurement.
{"formula": "TlTaS3", "space_group": "Pnma", "property": "the band gap as a Kohn–Sham gap plus an explicit derivative discontinuity", "method": {"name": "the GLLB-SC potential, starting from the crystal as relaxed in r²SCAN", "program": "GPAW 26.7.0", "run_in": "GLLB-SC", "in_general": "Kuisma and colleagues' potential (2010) models exact exchange, and jumps when an electron is added. It runs self-consistently on the ground state's structure, in any antiferromagnetic order, without spin–orbit coupling. Against measured gaps (Tran and Blaha's list, 2017), at measured cells, ours err by 0.35 eV without bias for 29 common s–p semiconductors. They average 0.8 eV too high for 19 wide-gap insulators, and 0.9 too low for four copper(I) compounds. GPAW gives the levels and the discontinuity, and our own scripts find the band edges. Any check in JDFTx uses pseudopotentials from an atomic solver of our own, since it can't read GPAW's files."}, "structure": {"cell": {"a": 9.34, "b": 3.519, "c": 14.456}, "sites": [["Tl", "4c", 0.0253, 0.25, 0.1726], ["Ta", "4c", 0.3389, 0.25, 0.9305], ["S", "4c", 0.2461, 0.25, 0.7875], ["S", "4c", 0.3082, 0.25, 0.5], ["S", "4c", 0.479, 0.25, 0.0982]], "relaxed_in": "r²SCAN", "starting_structure": "a measured one from the Crystallography Open Database"}, "values": {"band_gap_in_GLLB-SC_in_eV": 1.06, "excess_of_the_least_direct_gap_over_the_band_gap_in_GLLB-SC_in_eV": 0.02}, "notes_on_the_results": {"notes": ["Band gap in GLLB-SC, by GPAW, on the structure that r²SCAN gave: 1.06 eV, indirect, from a point near k = (0.08, 0, 0) to a point near k = (0.29, 0, 0). At their nearest, the two edges' k-points lie 0.14 Å⁻¹ apart. The least direct gap is 1.08 eV, at a point near k = (0.17, 0, 0). Here k is in the reciprocal axes of the conventional cell.", "The Kohn–Sham levels lie 0.76 eV apart, and the derivative discontinuity raises the empty ones by 0.30 eV.", "Band gap in r²SCAN itself, by our DFT code in the ground state: 0.72 eV, indirect, from a point near k = (0.08, 0, 0) to a point near k = (0.25, 0, 0)."]}, "run_times": {"this_calculation": ["GPAW, GLLB-SC ground state and band-edge search (20 atoms, 48 k-points): 18 min on 16 vCPUs (AMD EPYC)."]}}